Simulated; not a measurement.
{"formula": "SrIrGa3", "space_group": "Cmcm", "property": "orbital make-up of the electronic states", "method": {"name": "r²SCAN, with Löwdin's projections of the states", "program": "our DFT code", "known_error": "In our tests on 61 crystals, our DFT code and VASP agreed within 0.05 eV on a centre and 1 point on a share nine times in ten, but another choice of orbitals often changes a share by 10 to 60% of itself, and typically moves a centre by 0.1 eV, or by 0.3 for an early metal's d and 0.7 for a metal's p."}, "notes": ["Our DFT code projects the states on free atoms' orbitals, made orthogonal by Löwdin's method, and our own script averages over energy, so counts and shares are approximate.", "A shell's centre is the mean energy of the middle 80% of its filled states, over all its element's atoms, and its marks are the means around their 10% and 90% points. Its count includes its share of the bonds, so a formally empty shell has one too.", "Energies are from the Fermi level, and states are counted down to −12 eV, or −17 for Ga 4s and Ga 4p. A shell may have gaps between its marks, so its centre is a mean and needn't be a level. Weight in a distant band can pull a mark far out, and the centre too.", "Densities of states are of both spins, and are converged to about 5%, except beside narrow peaks and in dips. Those at the Fermi level are averaged over about 0.1 eV, so beside a steep edge they take in its tail.", "The rest of the states lies in shells that aren't named, such as most elements' outer s, or in no orbital, as between the atoms. Most metals' empty p shells aren't projected on, so their neighbours' counts and shares take in part of that weight.", "The empty d shell of Sr is projected on for the shares, and not for the counts.", "The d shell of Sr is wide enough to take in part of the neighbours' states, so its weight at the Fermi level can be too high.", "These states are calculated without spin–orbit coupling, which would split Ir 5d."], "structure": {"cell": {"a": 6.309, "b": 10.355, "c": 6.12}, "sites": [["Sr", "4c", 0, 0.2425, 0.25], ["Ir", "4c", 0, 0.8955, 0.25], ["Ga", "4c", 0, 0.6621, 0.25], ["Ga", "8e", 0.2658, 0, 0]], "relaxed_in": "r²SCAN", "starting_structure": "a calculated one from the Alexandria database"}, "values": {"filled_shells": {"Ir 5d": {"electrons_per_atom": 8.2, "centre_eV": -2.41, "lower_mark_eV": -4.3, "upper_mark_eV": -1.0}, "Ga 4s": {"electrons_per_atom": 1.2, "centre_eV": -6.25, "lower_mark_eV": -9.3, "upper_mark_eV": -2.0}, "Ga 4p": {"electrons_per_atom": 2.2, "centre_eV": -3.02, "lower_mark_eV": -7.4, "upper_mark_eV": -0.5}}, "states_at_the_fermi_level_per_eV_per_atom": 0.44, "mean_states_per_eV_per_atom_in_ranges_from_the_fermi_level": {"−1.5 to 0 eV": 0.53, "−0.3 to 0 eV": 0.5, "0 to 0.3 eV": 0.36, "0 to 1.5 eV": 0.33}, "shares_at_the_fermi_level_percent": {"Ga 4p": 48, "Ir 5d": 24, "Sr 4d": 18, "Ga 4s": 5, "the rest": 5}, "states_at_the_fermi_level_per_eV_per_atom_of_its_element": {"Sr 4d": 0.41, "Ir 5d": 0.53, "Ga 4s": 0.04, "Ga 4p": 0.35}}, "ground_state": {"method": "r²SCAN", "program": "our DFT code", "energy_above_hull_meV_per_atom": 22, "magnetic_order": "none"}, "notes_on_the_results": {"notes": ["Within 1.5 eV of the Fermi level the density of states, per eV and atom and averaged over about 0.1 eV, is highest (0.84) at the lower end of that range. Within 1.5 eV of the Fermi level it is lowest (0.29) at +0.45 eV."]}, "run_times": {"this_property": ["Our DFT code, r²SCAN single point with density of states, 2 runs (10 atoms, 294 k-points, 1,584-point k-mesh for the density of states): 26 to 38 s each on 16 vCPUs (AMD EPYC).", "Of these, the runs added for the analysis of the shells (methods run: r²SCAN) used 6.9 vCPU-minutes.", "Of these, the runs added for the analysis of the Fermi level (methods run: r²SCAN) used 10 vCPU-minutes.", "A calculation may also rest on runs that weren't added for it."]}}